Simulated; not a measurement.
{"formula": "BiIrS", "space_group": "P2_13", "property": "piezoelectric response", "method": {"name": "r²SCAN, from the Berry phases and stresses of strained cells, the Born charges and the vibrations at Γ, at 0 K", "program": "dft", "known_error": "In our tests of r²SCAN on three crystals like wurtzite, d₃₃ was 2 to 20% from the measured one, and a soft crystal's coefficients, or those whose electrons' and atoms' parts largely cancel, can be much further off."}, "notes": ["The coefficients are the independent ones of one domain, in Voigt's notation, with x along a and y in the plane of a and b. e is for a held strain, and d for a free crystal.", "The values leave out spin–orbit coupling.", "The remaining notes are on the crystal's structure and ground state.", "Without spin–orbit coupling, the gap in r²SCAN of a compound of Pb, Bi or Po can be far wider than the real one, as it is in PbTe and Bi₂Te₃.", "With spin–orbit coupling a gap in r²SCAN is usually too narrow, so it needn't be nearer the real one than the gap without."], "caution": "Some of these results are doubtful; see the notes after them.", "values": {"largest_longitudinal_e_C_per_m2": 0.05, "largest_longitudinal_d_pC_per_N": 0.4, "largest_shear_d_pC_per_N": 0.6, "size_of_hydrostatic_d_pC_per_N": 0.0, "largest_longitudinal_g_mV_m_per_N": 1.6, "largest_thickness_coupling_k2_percent": 0.0, "largest_shear_thickness_coupling_k2_percent": 0.0, "largest_clamped_film_e31f_C_per_m2": 0.05, "largest_harvesting_figure_GPa": 0.0, "e_C_per_m2": {"e14": -0.04}, "d_pC_per_N": {"d14": -0.6}, "elastic_constants_GPa": {"C11": 273, "C12": 69.8, "C44": 70.7}}, "structure": {"cell": {"a": 6.185}, "sites": [["Bi", "4a", 0.3711, 0.3711, 0.3711], ["Ir", "4a", 0.0217, 0.0217, 0.0217], ["S", "4a", 0.6175, 0.6175, 0.6175]], "relaxed_in": "r²SCAN", "starting_structure": "a calculated one from the Materials Project"}, "ground_state": {"method": "r²SCAN", "program": "dft", "energy_above_hull_meV_per_atom": 0, "magnetic_order": "none"}, "notes_on_the_results": {"notes": ["The longitudinal e is largest in size along [111], at −0.05 C/m². Of that, +0.13 comes from the electrons with the atoms held, and −0.18 from the atoms' shifts, to which the vibration at 167 cm⁻¹ (51% Bi and 47% Ir, by kinetic energy) gives −0.38.", "A plate's most nearly longitudinal thickness vibration has a coupling k² of under 0.1%, however the plate is cut. A shear thickness vibration's k² is under 0.1% in any cut.", "In a film that its substrate holds in the plane, the transverse coefficient e₃₁,f, which is the charge on its faces for a stretch in the plane, is up to 0.05 C/m² in size, with the film's normal along (x, y, z) = (0.40, 0.40, 0.82). With that normal, e₃₁,f is +0.05 C/m² for a stretch along (x, y, z) = (0.71, −0.71, 0.00), against +0.01 for one across that. Of the +0.05, −0.14 comes from the electrons with the atoms held, and +0.19 from the atoms' shifts, to which the vibration at 167 cm⁻¹ (51% Bi and 47% Ir, by kinetic energy) gives +0.40. The harvesting figure e₃₁,f²/ε is under 0.1 GPa.", "In size, the largest longitudinal d is 0.4 pC/N, along [111]. The largest voltage coefficient g of a plate with electrodes on its faces, which is d over the free crystal's permittivity, both along its normal, is 1.6 mV m/N, along [111]. The largest shear coefficient of any cut is 0.6 pC/N in size, with the field along [001], and the shear in the plane normal to the field. The crystal isn't polar, so an equal pressure on all sides gives no polarisation.", "No total e here reaches 0.1 C/m², and two programs' values can differ by 0.02 C/m², so e and the figures that follow from it are rough."]}, "run_times": {"this_property": ["r²SCAN DFPT Γ-point phonons, permittivity and Born charges with their ground state (12 atoms, 5×5×5 k-mesh, 5×5×5 k-mesh for the density and further k-points of its own for the field's response): 46 s on 16 vCPUs (AMD EPYC).", "r²SCAN single point with Berry-phase polarisation (12 atoms, 6×6×6 k-mesh): 45 s on 4 vCPUs (AMD EPYC).", "r²SCAN single point with Berry-phase polarisation, 2 runs (12 atoms, 6×6×6 k-mesh): 41 s each on 16 vCPUs (AMD EPYC).", "Together these used 37 vCPU-minutes."]}}